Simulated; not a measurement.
{"material": "Hg₀.₅Mg₀.₅S/Ge₀.₉₃₇₅Sn₀.₀₆₂₅ on Al₀.₆₂₅Ga₀.₃₇₅As(110)", "family": "junctions between semiconductors of different families", "design": {"substrate": "Al0.625Ga0.375As", "face": "110", "first": "Hg0.5Mg0.5S", "second": "Ge0.9375Sn0.0625"}, "junction": "Hg₀.₅Mg₀.₅S/Ge₀.₉₃₇₅Sn₀.₀₆₂₅ on Al₀.₆₂₅Ga₀.₃₇₅As(110)", "substrate": "Al0.625Ga0.375As", "face": "110", "method": "VASP. Each layer is strained to the substrate's lattice and relaxed in r²SCAN+rVV10. Its band edges are HSE06's, plus the shift that spin–orbit coupling gives the valence edge in r²SCAN. A superlattice of the two, relaxed in r²SCAN, lines them up. An alloy's conduction edge is the centre of its lowest unfolded valley. Its valence edge comes from the centre of its cell's three top levels, split again by the standard three-band formula, with its parents' calculated splitting under this strain and the cell's own strength of spin–orbit coupling.", "check_against_measurements": {"summary": "Against 14 measured junctions between families, the barrier for holes missed by 0.38 eV on average and by up to 0.75. Ten have germanium or its tin alloy as one side, six of them from one laboratory, and all ten steps came out too large in size. Only two join a III–V to a II–VI, and both came out about 0.2 eV too small. The other two, with silicon and copper chloride, came out 0.6 eV too small, and silicon-rich layers were left out of these rules after that was seen. Ten were measured on (001), where the offset depends on the interface's make-up, and all were calculated on (110). Barriers for electrons missed by 0.34 on average, their changes were no better than predicting none, and the gaps weren't scored.", "properties": {"barrier for holes": {"bar": "missed, with values 0.38 eV off on average against a bar of 0.34, though its error in a change is 0.17 where predicting no change has 0.49", "least_change_taken_as_resolved": "0.65 eV"}}, "failed": {"barrier for electrons": "an error in a change of 0.34 eV, against a bar of 0.17 and 0.33 for predicting no change"}}, "limits": "The atoms are at rest and the interfaces abrupt. Each layer is taken as coherent and uniform, whether or not it could be grown so. This method's gaps are mostly too small, by up to about 0.3 eV in cubic III–V compounds, 0.5 in cubic II–VI ones and 0.9 in ZnO, so it can close a narrow gap that is really open. Real interfaces between families mix and dope each other, which is left out. Against the centre of the top levels in cells of 256 atoms, in r²SCAN without spin–orbit coupling, an alloy's valence edge was mostly within 0.04 eV, but up to 0.12 too low in alloys of very unlike anions, whose highest, partly localised level lay up to 0.18 above it. The small cell also mixes the valleys, so the conduction edge can lie 0.3 eV above the cell's lowest level, and is then uncertain by about 0.1.", "definition": "A barrier is the step in energy that a carrier meets in passing from the first layer into the second, as the mean of the superlattice's two interfaces. For electrons it is the second layer's conduction edge less the first's, and for holes the first layer's valence edge less the second's.", "barriers_eV": {"HSE06": {"electrons": 0.396, "holes": -1.827}, "HSE06 with spin–orbit coupling": {"electrons": 0.396, "holes": -1.911}}, "alignment_as_calculated": "of type II, with electrons in the first layer and holes in the second, whose edges lie 0.10 eV apart (within the method's error of touching), though its smaller barrier is near enough to zero for the method's error to change the type", "first_layer": {"material": "Hg0.5Mg0.5S", "cell": "one special quasirandom structure of 32 atoms", "unstrained_a_by_Vegards_law_A": 5.778, "mean_strain_in_plane_percent": -2.04, "strain_along_growth_axis_percent": 1.97, "mean_tensile_stress_in_plane_GPa": -1.6, "mean_bond_lengths_A": {"Hg–S": 2.546, "Mg–S": 2.429}, "band_gap_eV": {"HSE06": 2.032, "HSE06 with spin–orbit coupling": 2.013}, "HSE06_valleys_above_conduction_edge_eV": {"Γ": [0.0], "L": [1.69, 1.7, 1.46, 1.45], "X": [2.24, 2.24, 2.04], "Δ": [2.32, 2.32, 2.13]}, "splitting_of_top_two_valence_bands_from_its_parents_under_this_strain_eV": 0.076, "small_cells_own_highest_level_above_the_valence_edge_eV": 0.042, "structure_before_relaxing": {"cell_A": [[8.004, 0.0, 0.0], [0.0, 11.32, 0.0], [0.0, 0.0, 8.273]], "symbols": ["Hg", "S", "Hg", "S", "Mg", "S", "Hg", "S", "Hg", "S", "Hg", "S", "Hg", "S", "Mg", "S", "Mg", "S", "Hg", "S", "Mg", "S", "Mg", "S", "Hg", "S", "Mg", "S", "Mg", "S", "Mg", "S"], "positions_A": [[0.0, 0.0, 1.034], [0.0, 1.415, 3.102], [2.001, 2.83, 3.102], [2.001, 4.245, 1.034], [0.0, 0.0, 5.171], [0.0, 1.415, 7.239], [2.001, 2.83, 7.239], [2.001, 4.245, 5.171], [0.0, 5.66, 1.034], [0.0, 7.075, 3.102], [2.001, 8.49, 3.102], [2.001, 9.905, 1.034], [0.0, 5.66, 5.171], [0.0, 7.075, 7.239], [2.001, 8.49, 7.239], [2.001, 9.905, 5.171], [4.002, 0.0, 1.034], [4.002, 1.415, 3.102], [6.003, 2.83, 3.102], [6.003, 4.245, 1.034], [4.002, 0.0, 5.171], [4.002, 1.415, 7.239], [6.003, 2.83, 7.239], [6.003, 4.245, 5.171], [4.002, 5.66, 1.034], [4.002, 7.075, 3.102], [6.003, 8.49, 3.102], [6.003, 9.905, 1.034], [4.002, 5.66, 5.171], [4.002, 7.075, 7.239], [6.003, 8.49, 7.239], [6.003, 9.905, 5.171]]}, "structure_after_relaxing": {"cell_A": [[8.004, 0.0, 0.0], [0.0, 11.32, 0.0], [0.0, 0.0, 8.333]], "symbols": ["Hg", "S", "Hg", "S", "Mg", "S", "Hg", "S", "Hg", "S", "Hg", "S", "Hg", "S", "Mg", "S", "Mg", "S", "Hg", "S", "Mg", "S", "Mg", "S", "Hg", "S", "Mg", "S", "Mg", "S", "Mg", "S"], "positions_A": [[-0.061, -0.039, 0.977], [-0.007, 1.276, 3.164], [2.017, 2.816, 3.128], [2.016, 4.224, 1.029], [-0.003, -0.032, 5.208], [-0.068, 1.376, 7.19], [2.05, 2.788, 7.266], [2.039, 4.282, 5.2], [-0.02, 5.745, 1.037], [-0.037, 7.162, 3.131], [2.075, 8.606, 3.186], [2.071, 9.876, 0.975], [-0.052, 5.732, 5.228], [-0.032, 7.215, 7.298], [2.003, 8.517, 7.297], [2.022, 9.964, 5.336], [4.003, 0.017, 1.042], [3.998, 1.208, 3.154], [5.977, 2.833, 3.165], [6.003, 4.144, 0.995], [4.049, -0.021, 5.253], [4.115, 1.298, 7.305], [6.002, 2.823, 7.292], [5.911, 4.211, 5.299], [4.038, 5.788, 0.996], [4.106, 7.057, 3.195], [6.001, 8.571, 3.128], [5.876, 9.787, 1.022], [4.0, 5.693, 5.203], [3.988, 7.128, 7.173], [5.954, 8.556, 7.25], [6.018, 9.876, 5.198]]}}, "second_layer": {"material": "Ge0.9375Sn0.0625", "cell": "one special quasirandom structure of 32 atoms", "unstrained_a_by_Vegards_law_A": 5.705, "mean_strain_in_plane_percent": -0.79, "strain_along_growth_axis_percent": 0.52, "mean_tensile_stress_in_plane_GPa": -1.5, "mean_bond_lengths_A": {"Ge–Ge": 2.447, "Ge–Sn": 2.57}, "band_gap_eV": {"HSE06": 0.602, "HSE06 with spin–orbit coupling": 0.499}, "HSE06_valleys_above_conduction_edge_eV": {"L": [0.14, 0.15, 0.0, 0.01], "Γ": [0.03], "Δ": [0.36, 0.36, 0.26], "X": [0.47, 0.52, 0.37]}, "splitting_of_top_two_valence_bands_from_its_parents_under_this_strain_eV": 0.063, "small_cells_own_highest_level_above_the_valence_edge_eV": 0.001, "structure_before_relaxing": {"cell_A": [[8.004, 0.0, 0.0], [0.0, 11.32, 0.0], [0.0, 0.0, 8.107]], "symbols": ["Ge", "Ge", "Ge", "Ge", "Ge", "Ge", "Ge", "Ge", "Ge", "Ge", "Ge", "Ge", "Ge", "Sn", "Ge", "Ge", "Ge", "Ge", "Ge", "Ge", "Ge", "Ge", "Ge", "Ge", "Ge", "Ge", "Ge", "Ge", "Ge", "Ge", "Ge", "Sn"], "positions_A": [[0.0, 0.0, 1.013], [0.0, 1.415, 3.04], [2.001, 2.83, 3.04], [2.001, 4.245, 1.013], [0.0, 0.0, 5.067], [0.0, 1.415, 7.093], [2.001, 2.83, 7.093], [2.001, 4.245, 5.067], [0.0, 5.66, 1.013], [0.0, 7.075, 3.04], [2.001, 8.49, 3.04], [2.001, 9.905, 1.013], [0.0, 5.66, 5.067], [0.0, 7.075, 7.093], [2.001, 8.49, 7.093], [2.001, 9.905, 5.067], [4.002, 0.0, 1.013], [4.002, 1.415, 3.04], [6.003, 2.83, 3.04], [6.003, 4.245, 1.013], [4.002, 0.0, 5.067], [4.002, 1.415, 7.093], [6.003, 2.83, 7.093], [6.003, 4.245, 5.067], [4.002, 5.66, 1.013], [4.002, 7.075, 3.04], [6.003, 8.49, 3.04], [6.003, 9.905, 1.013], [4.002, 5.66, 5.067], [4.002, 7.075, 7.093], [6.003, 8.49, 7.093], [6.003, 9.905, 5.067]]}, "structure_after_relaxing": {"cell_A": [[8.004, 0.0, 0.0], [0.0, 11.32, 0.0], [0.0, 0.0, 8.11]], "symbols": ["Ge", "Ge", "Ge", "Ge", "Ge", "Ge", "Ge", "Ge", "Ge", "Ge", "Ge", "Ge", "Ge", "Sn", "Ge", "Ge", "Ge", "Ge", "Ge", "Ge", "Ge", "Ge", "Ge", "Ge", "Ge", "Ge", "Ge", "Ge", "Ge", "Ge", "Ge", "Sn"], "positions_A": [[0.003, 0.004, 1.015], [0.017, 1.433, 3.028], [2.018, 2.835, 3.025], [2.015, 4.215, 1.029], [0.086, 0.08, 5.07], [0.017, 1.433, 7.111], [2.001, 2.857, 7.111], [2.015, 4.219, 5.052], [0.013, 5.565, 1.097], [0.019, 7.04, 3.021], [2.005, 8.495, 3.038], [2.018, 9.924, 1.027], [-0.002, 5.59, 4.979], [0.014, 7.047, 7.108], [2.083, 8.577, 7.093], [2.021, 9.933, 5.051], [4.001, 0.027, 1.033], [3.987, 1.433, 3.029], [5.988, 2.812, 3.041], [5.986, 4.216, 1.029], [3.923, 0.105, 5.057], [3.987, 1.436, 7.113], [6.005, 2.835, 7.095], [5.987, 4.218, 5.051], [3.982, 5.643, 1.014], [3.988, 7.046, 3.024], [6.005, 8.413, 2.955], [5.987, 9.919, 1.036], [4.001, 5.667, 5.067], [3.979, 7.054, 7.113], [5.911, 8.496, 7.192], [5.992, 9.915, 5.055]]}}, "superlattice_before_relaxing": {"cell_A": [[8.004, 0.0, 0.0], [0.0, 11.32, 0.0], [0.0, 0.0, 32.885]], "symbols": ["Hg", "S", "Hg", "S", "Mg", "S", "Hg", "S", "Hg", "S", "Hg", "S", "Hg", "S", "Mg", "S", "Mg", "S", "Hg", "S", "Mg", "S", "Mg", "S", "Hg", "S", "Mg", "S", "Mg", "S", "Mg", "S", "Hg", "S", "Hg", "S", "Mg", "S", "Hg", "S", "Hg", "S", "Hg", "S", "Hg", "S", "Mg", "S", "Mg", "S", "Hg", "S", "Mg", "S", "Mg", "S", "Hg", "S", "Mg", "S", "Mg", "S", "Mg", "S", "Ge", "Ge", "Ge", "Ge", "Ge", "Ge", "Ge", "Ge", "Ge", "Ge", "Ge", "Ge", "Ge", "Sn", "Ge", "Ge", "Ge", "Ge", "Ge", "Ge", "Ge", "Ge", "Ge", "Ge", "Ge", "Ge", "Ge", "Ge", "Ge", "Ge", "Ge", "Sn", "Ge", "Ge", "Ge", "Ge", "Ge", "Ge", "Ge", "Ge", "Ge", "Ge", "Ge", "Ge", "Ge", "Sn", "Ge", "Ge", "Ge", "Ge", "Ge", "Ge", "Ge", "Ge", "Ge", "Ge", "Ge", "Ge", "Ge", "Ge", "Ge", "Ge", "Ge", "Sn"], "positions_A": [[7.943, 11.281, 0.977], [7.998, 1.276, 3.164], [2.017, 2.816, 3.128], [2.016, 4.224, 1.029], [8.001, 11.288, 5.208], [7.937, 1.376, 7.19], [2.05, 2.788, 7.266], [2.039, 4.282, 5.2], [7.984, 5.745, 1.037], [7.967, 7.162, 3.131], [2.075, 8.606, 3.186], [2.071, 9.876, 0.975], [7.952, 5.732, 5.228], [7.973, 7.215, 7.298], [2.003, 8.517, 7.297], [2.022, 9.964, 5.336], [4.003, 0.017, 1.042], [3.998, 1.208, 3.154], [5.977, 2.833, 3.165], [6.003, 4.144, 0.995], [4.049, 11.299, 5.253], [4.115, 1.298, 7.305], [6.002, 2.823, 7.292], [5.911, 4.211, 5.299], [4.038, 5.788, 0.996], [4.106, 7.057, 3.195], [6.001, 8.571, 3.128], [5.876, 9.787, 1.022], [4.0, 5.693, 5.203], [3.988, 7.128, 7.173], [5.954, 8.556, 7.25], [6.018, 9.876, 5.198], [7.943, 11.281, 9.309], [7.998, 1.276, 11.497], [2.017, 2.816, 11.46], [2.016, 4.224, 9.362], [8.001, 11.288, 13.54], [7.937, 1.376, 15.523], [2.05, 2.788, 15.599], [2.039, 4.282, 13.533], [7.984, 5.745, 9.369], [7.967, 7.162, 11.464], [2.075, 8.606, 11.518], [2.071, 9.876, 9.308], [7.952, 5.732, 13.56], [7.973, 7.215, 15.63], [2.003, 8.517, 15.629], [2.022, 9.964, 13.669], [4.003, 0.017, 9.375], [3.998, 1.208, 11.487], [5.977, 2.833, 11.498], [6.003, 4.144, 9.327], [4.049, 11.299, 13.586], [4.115, 1.298, 15.638], [6.002, 2.823, 15.625], [5.911, 4.211, 13.632], [4.038, 5.788, 9.328], [4.106, 7.057, 11.528], [6.001, 8.571, 11.461], [5.876, 9.787, 9.355], [4.0, 5.693, 13.536], [3.988, 7.128, 15.505], [5.954, 8.556, 15.583], [6.018, 9.876, 13.53], [0.003, 0.004, 17.68], [0.017, 1.433, 19.693], [2.018, 2.835, 19.691], [2.015, 4.215, 17.694], [0.086, 0.08, 21.735], [0.017, 1.433, 23.776], [2.001, 2.857, 23.777], [2.015, 4.219, 21.717], [0.013, 5.565, 17.762], [0.019, 7.04, 19.686], [2.005, 8.495, 19.703], [2.018, 9.924, 17.692], [8.003, 5.59, 21.644], [0.014, 7.047, 23.773], [2.083, 8.577, 23.758], [2.021, 9.933, 21.716], [4.001, 0.027, 17.698], [3.987, 1.433, 19.694], [5.988, 2.812, 19.706], [5.986, 4.216, 17.694], [3.923, 0.105, 21.722], [3.987, 1.436, 23.778], [6.005, 2.835, 23.76], [5.987, 4.218, 21.716], [3.982, 5.643, 17.679], [3.988, 7.046, 19.689], [6.005, 8.413, 19.62], [5.987, 9.919, 17.701], [4.001, 5.667, 21.732], [3.979, 7.054, 23.778], [5.911, 8.496, 23.857], [5.992, 9.915, 21.72], [0.003, 0.004, 25.79], [0.017, 1.433, 27.803], [2.018, 2.835, 27.8], [2.015, 4.215, 25.804], [0.086, 0.08, 29.845], [0.017, 1.433, 31.886], [2.001, 2.857, 31.887], [2.015, 4.219, 29.827], [0.013, 5.565, 25.872], [0.019, 7.04, 27.796], [2.005, 8.495, 27.813], [2.018, 9.924, 25.802], [8.003, 5.59, 29.754], [0.014, 7.047, 31.883], [2.083, 8.577, 31.868], [2.021, 9.933, 29.826], [4.001, 0.027, 25.808], [3.987, 1.433, 27.804], [5.988, 2.812, 27.816], [5.986, 4.216, 25.804], [3.923, 0.105, 29.832], [3.987, 1.436, 31.888], [6.005, 2.835, 31.87], [5.987, 4.218, 29.826], [3.982, 5.643, 25.789], [3.988, 7.046, 27.799], [6.005, 8.413, 27.73], [5.987, 9.919, 25.811], [4.001, 5.667, 29.842], [3.979, 7.054, 31.888], [5.911, 8.496, 31.967], [5.992, 9.915, 29.83]]}, "superlattice_after_relaxing": {"cell_A": [[8.004, 0.0, 0.0], [0.0, 11.32, 0.0], [0.0, 0.0, 32.885]], "symbols": ["Hg", "S", "Hg", "S", "Mg", "S", "Hg", "S", "Hg", "S", "Hg", "S", "Hg", "S", "Mg", "S", "Mg", "S", "Hg", "S", "Mg", "S", "Mg", "S", "Hg", "S", "Mg", "S", "Mg", "S", "Mg", "S", "Hg", "S", "Hg", "S", "Mg", "S", "Hg", "S", "Hg", "S", "Hg", "S", "Hg", "S", "Mg", "S", "Mg", "S", "Hg", "S", "Mg", "S", "Mg", "S", "Hg", "S", "Mg", "S", "Mg", "S", "Mg", "S", "Ge", "Ge", "Ge", "Ge", "Ge", "Ge", "Ge", "Ge", "Ge", "Ge", "Ge", "Ge", "Ge", "Sn", "Ge", "Ge", "Ge", "Ge", "Ge", "Ge", "Ge", "Ge", "Ge", "Ge", "Ge", "Ge", "Ge", "Ge", "Ge", "Ge", "Ge", "Sn", "Ge", "Ge", "Ge", "Ge", "Ge", "Ge", "Ge", "Ge", "Ge", "Ge", "Ge", "Ge", "Ge", "Sn", "Ge", "Ge", "Ge", "Ge", "Ge", "Ge", "Ge", "Ge", "Ge", "Ge", "Ge", "Ge", "Ge", "Ge", "Ge", "Ge", "Ge", "Sn"], "positions_A": [[7.96, 11.507, 0.774], [7.981, 0.953, 3.266], [1.98, 2.472, 3.137], [2.042, 3.981, 1.065], [7.985, 10.972, 5.302], [7.94, 1.1, 7.255], [2.051, 2.53, 7.226], [2.037, 4.014, 5.179], [8.004, 5.598, 0.978], [7.94, 6.861, 3.233], [2.053, 8.245, 3.181], [2.03, 9.766, 1.01], [7.936, 5.45, 5.326], [7.989, 6.936, 7.383], [2.02, 8.223, 7.297], [2.011, 9.664, 5.344], [4.012, -0.151, 1.123], [4.002, 0.933, 3.266], [6.001, 2.526, 3.143], [5.946, 3.971, 1.013], [4.025, 11.001, 5.334], [4.108, 1.027, 7.359], [5.999, 2.536, 7.295], [5.907, 3.917, 5.302], [3.974, 5.786, 0.84], [4.108, 6.77, 3.256], [5.992, 8.273, 3.206], [5.959, 9.699, 1.156], [4.006, 5.405, 5.247], [3.997, 6.827, 7.229], [5.964, 8.245, 7.298], [5.996, 9.587, 5.266], [7.936, 11.027, 9.386], [7.999, 0.991, 11.59], [2.025, 2.518, 11.43], [2.013, 3.942, 9.36], [7.998, 11.014, 13.645], [7.993, 1.159, 15.647], [2.011, 2.892, 15.899], [2.072, 3.963, 13.51], [7.991, 5.467, 9.46], [7.956, 6.903, 11.54], [2.069, 8.345, 11.464], [2.069, 9.614, 9.291], [7.998, 5.362, 13.564], [7.997, 6.934, 15.684], [2.022, 8.306, 15.63], [2.011, 9.674, 13.647], [4.012, -0.275, 9.406], [3.998, 0.908, 11.52], [5.97, 2.534, 11.442], [6.001, 3.88, 9.321], [4.013, 11.037, 13.635], [4.034, 1.154, 15.651], [6.012, 2.586, 15.609], [5.912, 3.919, 13.592], [4.024, 5.516, 9.408], [4.098, 6.789, 11.609], [5.986, 8.294, 11.467], [5.882, 9.507, 9.379], [3.997, 5.386, 13.588], [4.01, 6.862, 15.629], [5.986, 8.335, 15.537], [6.0, 9.633, 13.502], [-0.002, 0.075, 17.746], [0.009, 1.702, 19.628], [2.016, 3.096, 19.726], [1.995, 4.515, 17.772], [0.091, 0.349, 21.677], [0.02, 1.705, 23.718], [2.002, 3.129, 23.793], [2.023, 4.478, 21.739], [-0.051, 5.814, 17.74], [0.017, 7.347, 19.644], [2.013, 8.783, 19.714], [2.006, 10.001, 17.602], [8.005, 5.836, 21.57], [0.016, 7.324, 23.692], [2.087, 8.854, 23.752], [2.032, 10.21, 21.718], [4.015, 0.065, 17.74], [4.004, 1.704, 19.593], [5.999, 3.108, 19.689], [6.019, 4.328, 17.57], [3.923, 0.396, 21.654], [3.988, 1.71, 23.728], [6.007, 3.103, 23.758], [5.986, 4.473, 21.716], [4.06, 5.785, 17.752], [4.001, 7.341, 19.665], [6.008, 8.711, 19.612], [6.01, 9.987, 17.545], [4.008, 5.926, 21.689], [3.983, 7.333, 23.725], [5.913, 8.774, 23.857], [5.987, 10.198, 21.719], [0.004, 0.281, 25.725], [0.017, 1.721, 27.717], [2.02, 3.12, 27.812], [2.015, 4.5, 25.811], [0.089, 0.358, 29.726], [0.018, 1.732, 31.715], [2.074, 3.016, 31.848], [2.026, 4.513, 29.852], [0.013, 5.851, 25.803], [0.016, 7.315, 27.734], [2.003, 8.766, 27.805], [2.016, 10.2, 25.794], [8.0, 5.862, 29.685], [0.018, 7.257, 31.839], [2.073, 8.786, 31.807], [2.033, 10.236, 29.804], [4.001, 0.301, 25.756], [3.987, 1.714, 27.743], [5.986, 3.094, 27.813], [5.989, 4.496, 25.793], [3.915, 0.424, 29.783], [3.982, 1.509, 31.96], [5.929, 2.977, 31.8], [5.976, 4.507, 29.837], [3.986, 5.919, 25.726], [3.991, 7.334, 27.717], [6.008, 8.697, 27.758], [5.991, 10.197, 25.82], [4.004, 5.958, 29.736], [3.977, 7.31, 31.767], [5.921, 8.699, 31.967], [5.978, 10.227, 29.867]]}, "run_times": ["r²SCAN+rVV10 relaxation of a strained layer in VASP, 2 runs (32 atoms): 2,379 to 4,570 s each on 16 vCPUs (AMD EPYC, Intel Xeon).", "r²SCAN and HSE06 levels of a strained layer in VASP, 2 runs (32 atoms): 1,345 to 4,209 s each on 16 vCPUs (AMD EPYC, Intel Xeon).", "r²SCAN levels of a strained layer, without and with spin–orbit coupling, in VASP, 2 runs (32 atoms): 631 to 1,170 s each on 16 vCPUs (AMD EPYC).", "r²SCAN relaxation of the superlattice in VASP (128 atoms): 5,569 s on 60 vCPUs (AMD EPYC)."]}